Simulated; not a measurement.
{"formula": "AcMnGeO5", "space_group": "C2/c", "property": "refractive index and optical absorption", "method": {"name": "r²SCAN+U by independent particles, moved to HSE06's gap, without excitons, local fields, phonons or spin–orbit coupling", "program": "dft", "known_error": "We have no test on magnets, and in our tests on 54 other crystals with direct gaps over 1.2 eV, it missed the refractive index measured below the gap by 3% on average."}, "notes": ["In a magnet one shift for all transitions is crude, and those within an ion's own shell, which colour many such crystals, are missing.", "The onsets share the error of HSE06's gap. In our tests on 44 magnetic insulators of 3d metals, HSE06 missed the measured gap, mostly an edge of absorption, by 0.7 eV on average, and was usually too wide.", "The remaining notes are on the crystal's structure and ground state.", "In our tests on oxides, the gap in r²SCAN with a U missed measured ones by 0.5 eV on average, and was about as often too wide as too narrow.", "r²SCAN+U can choose the wrong magnetic order, or give one to a crystal that really has none."], "values": {"refractive_index_at_long_wavelengths": 1.95, "electronic_permittivity": 3.79, "refractive_index_at_589_nm": 1.99, "refractive_index_at_589_nm_by_polarisation": {"nearly perpendicular to the bc plane": 1.88, "along b": 1.99, "at 6° from c": 2.09}, "birefringence_at_long_wavelengths": 0.185, "birefringence_at_589_nm": 0.208, "abbe_number": 33, "onset_of_direct_absorption_at_1_per_μm_eV": 4.13, "onset_above_band_gap_eV": 0.52, "onset_of_direct_absorption_at_10_per_μm_eV": 4.82, "direct_absorption_at_589_nm_per_μm": 0, "efficiency_of_an_ideal_solar_cell_0.5_μm_thick_by_direct_absorption_percent": 0.0}, "structure": {"cell": {"a": 7.002, "b": 9.241, "c": 6.934, "beta": 108.46}, "sites": [["Mn", "4a", 0, 0, 0], ["Ac", "4e", 0, 0.3423, 0.25], ["Ge", "4e", 0, 0.6996, 0.25], ["O", "4e", 0, 0.071, 0.25], ["O", "8f", 0.1149, 0.1907, 0.6096], ["O", "8f", 0.1599, 0.4136, 0.9353]], "relaxed_in": "r²SCAN+U (U = 1.7 eV on Mn)", "starting_structure": "a guess, made by putting other elements into another crystal's structure, and relaxing or resizing it with learned potentials"}, "ground_state": {"method": "r²SCAN+U", "program": "dft", "energy_above_hull_meV_per_atom": 0, "magnetic_order": "antiferromagnetic"}, "notes_on_the_results": {"notes": ["Every transition is moved up by 1.42 eV, which makes the least direct gap 3.91 eV, as in HSE06. The band gap in HSE06 is 3.61 eV, and without phonons nothing is absorbed between the two.", "The transition across r²SCAN+U's least direct gap is forbidden or nearly so: its Kane energy 2|p|²/m is under 0.01 eV. The first transition at that point whose mean Kane energy is 1 eV or more lies 1.35 eV higher.", "Some polarisation reaches 1 per μm at 3.97 eV, and at 4.23 eV all of them do, a spread of 0.26 eV. The first polarisation lies at 27° from a and the last along b, 90° apart.", "Up to 11 eV, the mean ε₂, smoothed by 0.1 eV, has peaks of 1.5 at 5.2 eV, 2.9 at 6.2 eV, 2.8 at 7.1 eV and 3.4 at 9.6 eV.", "The remaining notes are on the crystal's structure and ground state.", "The crystal's relaxation began in space group P-1 with 16 atoms in the primitive cell, and ended within 0.03 Å of the higher symmetry of space group C2/c."]}, "run_times": {"this_property": ["HSE06 single point with band energies (32 atoms, 8 k-points, bands at 2 k-points, spin-polarised): 60 s on 32 vCPUs (Intel Xeon).", "r²SCAN+U single point with independent-particle optics, 2 runs (32 atoms, 96 k-points, spin-polarised): 2.7 min (1 k-point for the optics, 113 empty bands) and 2.0 h (161 empty bands, k·p interpolation between the k-points) on 16 vCPUs (Intel Xeon).", "Together these used 34 vCPU-hours."]}}